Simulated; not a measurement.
{"material": "amorphous Hf₁O₁.₂₂N₀.₅₂ on monolayer WSe₂", "family": "amorphous insulators on monolayer channels", "design": {"channel": "WSe2", "host": "Hf", "guest": null, "share": 0.1, "nitrogen": 0.3}, "what": "one periodic stack of amorphous Hf₁O₁.₂₂N₀.₅₂ and monolayer WSe₂, with two interfaces", "formula": "Hf44W12H8N24O56Se24", "method": "A stack is periodic, with one perfect trigonal prismatic sheet of 12 formula units between the two faces of a film of the insulator. The film was melted and quenched alone by the learned potential PET-MAD, with every mass set to 25 u, and four hydrogens on each face, which extra anions balance (two H₂O in an oxide). Restraints kept it within 21 Å, the anions apart, and each hydrogen on an anion near its face. That potential, with D3's dispersion, laid the sheet on the film and set the stack's height. Then r²SCAN+rVV10 relaxed its atoms for up to about eight steps at Γ, and r²SCAN at one other k-point lined up the sheet and the film's middle by the potentials at their atoms. The insulator's edges are medians over 6 cells of the glass alone, which PET-MAD quenched and r²SCAN relaxed. They are from PBE0 with 1/ε∞ of exact exchange, in one snapshot of PET-MAD's zero-point and 300 K vibrations. The sheet is cut from the 2H crystal, as r²SCAN+rVV10 relaxes that. Its edges are the free sheet's in HSE06, each moved as spin–orbit coupling moves r²SCAN's. The code is our DFT code, but for the crystal, the spin–orbit shifts and the glass's ε∞, which are VASP's.", "check_against_measurements": {"summary": "This method failed its check, against 20 barriers for holes by photoemission on MoS₂ and WS₂ of one or more layers. A change of insulator was 1.31 eV off (root mean square), where 0.5 was allowed and predicting no change gives 1.28. The values were 1.0 eV off, and the worst, one each of TiO₂ and ZnO, 2.5 eV. Three changes of channel on silica were 0.95 eV off, against 0.57. Six conduction edges by internal photoemission were from 0.4 eV too low to 1.4 eV too high. These figures are from before hydrogen was tethered to the anions in the melt. The channel's gap, which the barrier for electrons subtracts, is unchecked, as are the density, the permittivity and the bonds.", "properties": {}}, "caveats": ["The barriers rest on the dipoles of the film's faces, which the potential and the assumed amount of hydrogen set, and the standard errors leave that out. The potential feels no long-range field, and nothing keeps a film unpolarised. So a stack's barriers are for the film's middle, between faces whose own can differ by 2 eV. An insulator that is grown on a sheet may meet it quite differently, and its screening of the sheet's gap isn't included.", "A stack has a gap if r²SCAN gives it over 0.3 eV at its one k-point. The others are averaged in, and the mean is unsound if they are the majority.", "By our own rule, a cell is partly crystallised if its cations' strongest Bragg peak is over half a perfect crystal's. Glassy ones have 0.15 to 0.4 of it, and some lie between.", "The hybrid's gaps of these glasses can miss those of real films by about 2 eV either way. Silica's is 9.9 eV against a measured 8.9 (Afanas'ev and Stesmans, 2000).", "The quick quench leaves defects in some films, such as molecules of water, or silicon with under four anions."], "this_stack": {"electron_barrier_ev": 1.217, "hole_barrier_ev": 1.326, "r2scan_gap_at_one_k_point_ev": 2.257}, "mean_of_all_stacks": {"electron_barrier_ev": 1.164, "hole_barrier_ev": 1.382, "percent_with_a_gap": 100.0}, "partly_crystallised": false, "strongest_bragg_peak_of_the_cations": 0.272, "closest_pair_across_without_hydrogen": {"atoms": "Se–O", "angstrom": 2.86}, "hydrogens_on_no_anion": 0, "oxygens_with_two_or_more_hydrogens": 0, "quench_ps": 13.8, "structure_from_learned_potential": {"lattice_angstrom": [[11.424, 0.0, 0.0], [-5.712, 9.894, 0.0], [0.0, 0.0, 24.337]], "sites_fractional": [["W", 0.1632, 0.6632, 0.0649], ["Se", 0.8328, 0.3325, 0.9974], ["Se", 0.8325, 0.3327, 0.1341], ["W", 0.3324, 0.0003, 0.0657], ["Se", 0.9978, 0.6652, 0.9966], ["Se", 0.9985, 0.6647, 0.1343], ["W", 0.1659, 0.1656, 0.0661], ["Se", 0.8331, 0.8328, 0.9973], ["Se", 0.8311, 0.831, 0.1336], ["W", 0.3318, 0.4986, 0.065], ["Se", 0.9994, 0.1658, 0.9978], ["Se", 0.9993, 0.1658, 0.1345], ["W", 0.5001, 0.8318, 0.0642], ["Se", 0.1647, 0.4976, 0.9966], ["Se", 0.1663, 0.4994, 0.1337], ["W", 0.4987, 0.3326, 0.0655], ["Se", 0.1657, 0.9974, 0.9988], ["Se", 0.1654, 0.9987, 0.1345], ["W", 0.665, 0.6652, 0.065], ["Se", 0.3319, 0.3313, 0.997], ["Se", 0.3325, 0.3331, 0.134], ["W", 0.8334, 0.9992, 0.066], ["Se", 0.4987, 0.6645, 0.9958], ["Se", 0.4986, 0.6658, 0.1333], ["W", 0.6663, 0.1666, 0.0658], ["Se", 0.3321, 0.8327, 0.9969], ["Se", 0.3316, 0.8316, 0.1309], ["W", 0.8321, 0.499, 0.0656], ["Se", 0.4994, 0.1656, 0.9973], ["Se", 0.499, 0.1662, 0.1339], ["W", 0.9986, 0.8312, 0.0661], ["Se", 0.6658, 0.4986, 0.9969], ["Se", 0.6651, 0.499, 0.1335], ["W", 0.9995, 0.3327, 0.0659], ["Se", 0.6682, 0.0011, 0.9978], ["Se", 0.665, 0.9979, 0.1331], ["Hf", 0.1386, 0.4971, 0.5823], ["N", 0.7199, 0.4689, 0.3765], ["O", 0.2224, 0.5709, 0.3226], ["O", 0.5568, 0.1326, 0.4807], ["O", 0.441, 0.501, 0.5324], ["O", 0.4, 0.8821, 0.4751], ["N", 0.834, 0.3135, 0.717], ["Hf", 0.9079, 0.4678, 0.3968], ["Hf", 0.8996, 0.5166, 0.5233], ["O", 0.6716, 0.6908, 0.5045], ["Hf", 0.7832, 0.1699, 0.3184], ["Hf", 0.7332, 0.8677, 0.6363], ["Hf", 0.2596, 0.2057, 0.3985], ["N", 0.285, 0.3761, 0.3543], ["O", 0.8795, 0.3697, 0.3237], ["O", 0.4363, 0.3119, 0.5892], ["N", 0.0179, 0.5681, 0.6177], ["O", 0.8516, 0.6478, 0.5642], ["N", 0.9293, 0.8717, 0.4765], ["Hf", 0.0369, 0.8936, 0.5542], ["Hf", 0.3427, 0.0334, 0.4982], ["O", 0.7157, 0.9763, 0.3532], ["N", 0.8779, 0.7782, 0.3654], ["O", 0.5598, 0.5747, 0.3954], ["Hf", 0.8538, 0.6785, 0.6512], ["O", 0.8127, 0.6247, 0.806], ["O", 0.5649, 0.7609, 0.7692], ["O", 0.3278, 0.8154, 0.6708], ["Hf", 0.7292, 0.2039, 0.5322], ["N", 0.6152, 0.0819, 0.2662], ["Hf", 0.6001, 0.307, 0.4326], ["O", 0.7173, 0.3803, 0.5691], ["Hf", 0.7916, 0.9228, 0.5069], ["O", 0.6507, 0.71, 0.8553], ["O", 0.7896, 0.7789, 0.7025], ["O", 0.0799, 0.2558, 0.7672], ["O", 0.1431, 0.7324, 0.3925], ["O", 0.1549, 0.8345, 0.5009], ["Hf", 0.2207, 0.7085, 0.4624], ["Hf", 0.9007, 0.7128, 0.29], ["O", 0.2257, 0.076, 0.76], ["O", 0.4015, 0.0096, 0.5789], ["N", 0.5892, 0.9066, 0.6684], ["Hf", 0.387, 0.585, 0.3691], ["N", 0.1426, 0.323, 0.5574], ["N", 0.1587, 0.1501, 0.6597], ["Hf", 0.1014, 0.3657, 0.3336], ["Hf", 0.4928, 0.6942, 0.5104], ["Hf", 0.1216, 0.7175, 0.6727], ["N", 0.8759, 0.066, 0.6864], ["N", 0.5599, 0.045, 0.7623], ["Hf", 0.2944, 0.2955, 0.5269], ["O", 0.1684, 0.2518, 0.4586], ["Hf", 0.317, 0.1313, 0.6244], ["O", 0.3654, 0.0555, 0.8387], ["O", 0.6679, 0.66, 0.6175], ["O", 0.4408, 0.1401, 0.6824], ["Hf", 0.5777, 0.4725, 0.3256], ["O", 0.0546, 0.6817, 0.2862], ["N", 0.8033, 0.3479, 0.4615], ["O", 0.7453, 0.8976, 0.2593], ["N", 0.2128, 0.0812, 0.5468], ["N", 0.3648, 0.8085, 0.8106], ["O", 0.9701, 0.4751, 0.7996], ["O", 0.9587, 0.6523, 0.7199], ["N", 0.06, 0.8341, 0.6332], ["O", 0.6564, 0.4694, 0.4833], ["N", 0.6156, 0.8663, 0.5618], ["Hf", 0.0532, 0.0898, 0.7339], ["O", 0.0528, 0.3612, 0.655], ["O", 0.3486, 0.6273, 0.4488], ["O", 0.7064, 0.1641, 0.6198], ["O", 0.3091, 0.9657, 0.3065], ["O", 0.0965, 0.7674, 0.8385], ["N", 0.0414, 0.3879, 0.4065], ["O", 0.4031, 0.2467, 0.4681], ["Hf", 0.4746, 0.7121, 0.8491], ["N", 0.1182, 0.0738, 0.8827], ["Hf", 0.7484, 0.6458, 0.4325], ["O", 0.0784, 0.0447, 0.373], ["O", 0.9681, 0.8965, 0.2635], ["Hf", 0.5525, 0.9528, 0.4149], ["Hf", 0.7603, 0.7696, 0.7884], ["Hf", 0.0194, 0.3132, 0.4835], ["O", 0.4586, 0.2612, 0.3644], ["Hf", 0.4528, 0.1595, 0.7607], ["Hf", 0.24, 0.7625, 0.3155], ["Hf", 0.8433, 0.3775, 0.6345], ["O", 0.1811, 0.5952, 0.7366], ["O", 0.2557, 0.018, 0.4227], ["Hf", 0.037, 0.3895, 0.7378], ["Hf", 0.0205, 0.17, 0.6181], ["O", 0.6056, 0.3401, 0.7736], ["Hf", 0.1709, 0.6445, 0.8182], ["O", 0.9556, 0.9276, 0.7929], ["O", 0.6074, 0.1401, 0.3725], ["N", 0.9022, 0.9689, 0.5813], ["Hf", 0.9127, 0.9794, 0.3216], ["O", 0.7505, 0.4766, 0.672], ["Hf", 0.5108, 0.003, 0.8482], ["Hf", 0.802, 0.4624, 0.7554], ["O", 0.3358, 0.6809, 0.5688], ["Hf", 0.0531, 0.867, 0.4182], ["Hf", 0.457, 0.8745, 0.6022], ["Hf", 0.4802, 0.1294, 0.3085], ["Hf", 0.1569, 0.9636, 0.8289], ["N", 0.96, 0.174, 0.3037], ["Hf", 0.6194, 0.5094, 0.5614], ["O", 0.514, 0.3036, 0.2656], ["O", 0.5434, 0.876, 0.8918], ["Hf", 0.559, 0.8403, 0.2928], ["N", 0.4346, 0.8154, 0.3599], ["O", 0.2742, 0.5745, 0.8588], ["O", 0.3825, 0.7895, 0.2509], ["O", 0.5146, 0.6496, 0.3031], ["O", 0.7136, 0.577, 0.2699], ["Hf", 0.4544, 0.8403, 0.7358], ["Hf", 0.7187, 0.1044, 0.6972], ["O", 0.8338, 0.1187, 0.4905], ["O", 0.9226, 0.6272, 0.4497], ["O", 0.6242, 0.8496, 0.4521], ["N", 0.0921, 0.537, 0.5041], ["N", 0.918, 0.3395, 0.558], ["O", 0.657, 0.1733, 0.8756], ["H", 0.5548, 0.3306, 0.2296], ["H", 0.6212, 0.0818, 0.2244], ["H", 0.3701, 0.808, 0.2129], ["H", 0.7719, 0.869, 0.2266], ["H", 0.1867, 0.1464, 0.9077], ["H", 0.9074, 0.6722, 0.819], ["H", 0.0317, 0.0775, 0.883], ["H", 0.7291, 0.2574, 0.8885]]}, "structure_after_r2scan": {"lattice_angstrom": [[11.424, 0.0, 0.0], [-5.712, 9.894, 0.0], [0.0, 0.0, 24.337]], "sites_fractional": [["W", 0.1315, 0.6232, 0.0672], ["Se", 0.8012, 0.2917, 0.0001], ["Se", 0.8008, 0.2925, 0.1372], ["W", 0.2997, 0.9593, 0.0672], ["Se", 0.9659, 0.6247, 0.9988], ["Se", 0.9669, 0.6245, 0.137], ["W", 0.1334, 0.1241, 0.0683], ["Se", 0.8012, 0.7928, 0.9995], ["Se", 0.7997, 0.7898, 0.1363], ["W", 0.3006, 0.4596, 0.0676], ["Se", 0.967, 0.1251, 1.0], ["Se", 0.9682, 0.1251, 0.1378], ["W", 0.468, 0.792, 0.0668], ["Se", 0.1324, 0.4569, 0.999], ["Se", 0.1346, 0.4593, 0.1369], ["W", 0.4674, 0.2916, 0.0676], ["Se", 0.1325, 0.9572, 0.9996], ["Se", 0.1344, 0.9582, 0.1372], ["W", 0.6326, 0.6248, 0.0674], ["Se", 0.3003, 0.2918, 0.9997], ["Se", 0.3008, 0.2926, 0.1364], ["W", 0.8017, 0.9592, 0.0688], ["Se", 0.4671, 0.6255, 0.9981], ["Se", 0.4671, 0.626, 0.1363], ["W", 0.634, 0.1254, 0.0685], ["Se", 0.2996, 0.7915, 0.9984], ["Se", 0.2987, 0.7915, 0.1337], ["W", 0.8005, 0.4588, 0.0681], ["Se", 0.4682, 0.1251, 0.9989], ["Se", 0.4656, 0.1245, 0.1365], ["W", 0.9677, 0.7912, 0.0683], ["Se", 0.634, 0.4583, 0.9989], ["Se", 0.6331, 0.4585, 0.136], ["W", 0.9678, 0.2916, 0.0688], ["Se", 0.6373, 0.9612, 0.0001], ["Se", 0.6326, 0.9568, 0.1365], ["Hf", 0.1456, 0.5069, 0.58], ["N", 0.7307, 0.481, 0.375], ["O", 0.2359, 0.5862, 0.3217], ["O", 0.5666, 0.1446, 0.4794], ["O", 0.4503, 0.512, 0.5308], ["O", 0.4136, 0.8944, 0.4768], ["N", 0.8405, 0.3233, 0.7152], ["Hf", 0.9221, 0.4832, 0.3959], ["Hf", 0.9046, 0.5275, 0.5216], ["O", 0.6819, 0.7029, 0.504], ["Hf", 0.7961, 0.1876, 0.3184], ["Hf", 0.7406, 0.8784, 0.6357], ["Hf", 0.2696, 0.2177, 0.3977], ["N", 0.2959, 0.3891, 0.353], ["O", 0.8957, 0.3873, 0.3216], ["O", 0.4459, 0.3254, 0.5893], ["N", 0.0268, 0.5788, 0.6167], ["O", 0.8614, 0.6605, 0.5638], ["N", 0.94, 0.8841, 0.4759], ["Hf", 0.0455, 0.9035, 0.5543], ["Hf", 0.3528, 0.0464, 0.4978], ["O", 0.7303, 0.9952, 0.3545], ["N", 0.8884, 0.7893, 0.3646], ["O", 0.57, 0.5865, 0.3947], ["Hf", 0.8611, 0.6889, 0.6514], ["O", 0.8178, 0.6338, 0.8042], ["O", 0.5717, 0.7686, 0.7675], ["O", 0.3342, 0.8199, 0.6685], ["Hf", 0.7388, 0.2142, 0.5313], ["N", 0.6267, 0.094, 0.267], ["Hf", 0.6113, 0.3201, 0.4316], ["O", 0.7257, 0.3914, 0.5678], ["Hf", 0.8004, 0.9323, 0.5063], ["O", 0.6519, 0.714, 0.8542], ["O", 0.7966, 0.7885, 0.7027], ["O", 0.0882, 0.2645, 0.7668], ["O", 0.1542, 0.7417, 0.3928], ["O", 0.1655, 0.8467, 0.5012], ["Hf", 0.2317, 0.7218, 0.4634], ["Hf", 0.9087, 0.7235, 0.289], ["O", 0.2311, 0.0842, 0.76], ["O", 0.4113, 0.0236, 0.5787], ["N", 0.5965, 0.9194, 0.6668], ["Hf", 0.3991, 0.5988, 0.3684], ["N", 0.149, 0.3322, 0.556], ["N", 0.1658, 0.1614, 0.6592], ["Hf", 0.1135, 0.38, 0.3312], ["Hf", 0.5018, 0.7055, 0.5088], ["Hf", 0.1284, 0.7261, 0.6719], ["N", 0.883, 0.0759, 0.6862], ["N", 0.5661, 0.0524, 0.7623], ["Hf", 0.3029, 0.3079, 0.526], ["O", 0.1787, 0.2649, 0.4575], ["Hf", 0.3261, 0.1449, 0.624], ["O", 0.3674, 0.0584, 0.8383], ["O", 0.6757, 0.6709, 0.6168], ["O", 0.4446, 0.1461, 0.6831], ["Hf", 0.5877, 0.4839, 0.3242], ["O", 0.0661, 0.6977, 0.2857], ["N", 0.8139, 0.3588, 0.4599], ["O", 0.7568, 0.9132, 0.2598], ["N", 0.2229, 0.0933, 0.5466], ["N", 0.3682, 0.8126, 0.8075], ["O", 0.9739, 0.4797, 0.7985], ["O", 0.9656, 0.6593, 0.7193], ["N", 0.0663, 0.8444, 0.6338], ["O", 0.6698, 0.4826, 0.4829], ["N", 0.6236, 0.8764, 0.5613], ["Hf", 0.0597, 0.0982, 0.7336], ["O", 0.0586, 0.3709, 0.6537], ["O", 0.3576, 0.6391, 0.4475], ["O", 0.7168, 0.1758, 0.6184], ["O", 0.3212, 0.9789, 0.3042], ["O", 0.1006, 0.7749, 0.8363], ["N", 0.0487, 0.3952, 0.4041], ["O", 0.4129, 0.2589, 0.4676], ["Hf", 0.475, 0.7153, 0.8465], ["N", 0.1335, 0.0858, 0.8849], ["Hf", 0.7572, 0.6582, 0.4315], ["O", 0.089, 0.0567, 0.3723], ["O", 0.9759, 0.9073, 0.2632], ["Hf", 0.5665, 0.9699, 0.4163], ["Hf", 0.7654, 0.7788, 0.7885], ["Hf", 0.0268, 0.3228, 0.4812], ["O", 0.4676, 0.2735, 0.3638], ["Hf", 0.4575, 0.1664, 0.761], ["Hf", 0.2504, 0.7753, 0.3156], ["Hf", 0.8519, 0.3879, 0.6332], ["O", 0.1835, 0.6001, 0.7349], ["O", 0.266, 0.0288, 0.4222], ["Hf", 0.0428, 0.396, 0.7366], ["Hf", 0.0287, 0.1814, 0.6171], ["O", 0.6104, 0.3468, 0.7731], ["Hf", 0.1738, 0.6502, 0.8168], ["O", 0.9619, 0.936, 0.7937], ["O", 0.6191, 0.1565, 0.3724], ["N", 0.91, 0.9781, 0.581], ["Hf", 0.9232, 0.9938, 0.321], ["O", 0.7579, 0.487, 0.6715], ["Hf", 0.512, 0.0063, 0.8475], ["Hf", 0.807, 0.47, 0.7543], ["O", 0.3421, 0.6916, 0.5654], ["Hf", 0.062, 0.8784, 0.4173], ["Hf", 0.4644, 0.8855, 0.6003], ["Hf", 0.4908, 0.1424, 0.3088], ["Hf", 0.1599, 0.9708, 0.8285], ["N", 0.9699, 0.1878, 0.3021], ["Hf", 0.6273, 0.5207, 0.5606], ["O", 0.5288, 0.316, 0.2651], ["O", 0.5398, 0.8758, 0.891], ["Hf", 0.5716, 0.8586, 0.294], ["N", 0.4468, 0.8334, 0.3612], ["O", 0.2755, 0.5795, 0.8581], ["O", 0.3955, 0.8039, 0.2506], ["O", 0.5267, 0.6682, 0.3032], ["O", 0.7211, 0.59, 0.2681], ["Hf", 0.4617, 0.8476, 0.7337], ["Hf", 0.7246, 0.1147, 0.6969], ["O", 0.8408, 0.1284, 0.4895], ["O", 0.932, 0.64, 0.4487], ["O", 0.634, 0.8596, 0.4512], ["N", 0.0984, 0.5463, 0.5016], ["N", 0.9272, 0.3504, 0.557], ["O", 0.6582, 0.175, 0.8765], ["H", 0.5722, 0.3467, 0.2297], ["H", 0.6299, 0.0955, 0.2252], ["H", 0.3921, 0.8554, 0.2198], ["H", 0.7785, 0.8714, 0.23], ["H", 0.2086, 0.1654, 0.9052], ["H", 0.9144, 0.6824, 0.815], ["H", 0.0465, 0.0877, 0.8901], ["H", 0.7385, 0.2612, 0.8798]]}, "definitions": "The barrier for holes is the channel's valence edge less the insulator's, and that for electrons is the insulator's conduction edge less the channel's. By our own rule, the glass's valence edge passes over one filled level for every 20 anions, which in oxides usually puts it 0.2 to 0.7 eV under the highest, and with nitrogen can put it further. Its conduction edge passes over up to as many empty levels that are spread over fewer than ten atoms.", "run_times": ["r²SCAN and HSE06 on the channel in our DFT code, 2 runs (3 to 12 atoms): 24 to 45 s each on 16 vCPUs (AMD EPYC, Intel Xeon).", "melt, quench and vibrations of the glass with PET-MAD, 6 runs (104 atoms): 945 to 2,884 s each on 4 vCPUs (AMD EPYC, Intel Xeon).", "r²SCAN relaxation of the glass in our DFT code, 6 runs (104 atoms): 218 to 362 s each on 16 vCPUs (AMD EPYC, Intel Xeon).", "levels of the glass in our DFT code, once with HSE06 and twice with dielectric-dependent PBE0, 6 runs (104 atoms): 527 to 971 s each on 16 vCPUs (AMD EPYC, Intel Xeon).", "melt and quench of the film with PET-MAD, 16 runs (132 atoms): 1,892 to 2,523 s each on 4 vCPUs (AMD EPYC).", "relaxation of the sheet on the film with PET-MAD and D3, 16 runs (168 atoms): 308 to 618 s each on 4 vCPUs (AMD EPYC, Intel Xeon).", "r²SCAN+rVV10 relaxation of the stack in our DFT code, 16 runs (168 atoms): 92 to 351 s each on 16 vCPUs (AMD EPYC, Intel Xeon)."]}